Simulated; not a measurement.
{"formula": "YMg14Si", "space_group": "Amm2", "property": "plasma frequency and Fermi velocity", "method": {"name": "r²SCAN", "program": "The DFT code and BoltzTraP2 26.3.1", "known_error": "In our tests on 28 metals, its plasma frequencies missed the measured ones by 13% in the median and were mostly too high, most of all in the magnets Fe and FeSn, at 1.7 and 2.6 times the measured."}, "notes": ["BoltzTraP2 interpolated the bands from 1799 irreducible k-points. The sums over the Fermi surface are at 300 K, without spin–orbit coupling. The plasma frequency is Drude's, unscreened. All electrons are taken to have one mean free path λ, which isn't calculated. Correlations that make electrons heavier are left out."], "caution": "The crystal's structure or ground state is in some doubt; see the notes after the results.", "structure": {"cell": {"a": 10.306, "b": 6.15, "c": 11.345}, "sites": [["Y", "2a", 0, 0, 0], ["Mg", "2b", 0.5, 0, 0.0116], ["Mg", "2b", 0.5, 0, 0.5083], ["Mg", "4c", 0.2288, 0, 0.359], ["Mg", "4c", 0.2587, 0, 0.8471], ["Mg", "4d", 0, 0.2426, 0.7484], ["Mg", "4e", 0.5, 0.2448, 0.2613], ["Mg", "8f", 0.2529, 0.2497, 0.1013], ["Si", "2a", 0, 0, 0.5245]], "relaxed_in": "r²SCAN", "starting_structure": "a calculated one from the Alexandria database"}, "values": {"plasma_frequency_eV": 4.07, "rms_fermi_velocity_1e5_m_per_s": 6.08, "resistivity_times_mean_free_path_1e-16_ohm_m2": 19.5, "lowest_plasma_frequency_eV": 3.48, "highest_plasma_frequency_eV": 4.43, "resistivity_times_mean_free_path_along_best_axis_1e-16_ohm_m2": 16.6, "resistivity_times_mean_free_path_along_worst_axis_1e-16_ohm_m2": 26.2}, "ground_state": {"method": "r²SCAN", "program": "dft", "energy_above_hull_meV_per_atom": 110, "magnetic_order": "none"}, "notes_on_the_results": {"notes": ["The plasma frequency is 4.43 eV along c, 4.22 along b and 3.48 along a, with a root mean square of 4.07. On their own k-mesh, these sums have 0.38 states per eV and atom at the Fermi level.", "The resistivity times λ is 16.6 × 10⁻¹⁶ Ω m² along c, 18.0 along b and 26.2 along a, with a harmonic mean of 19.5.", "The remaining notes are on the crystal's structure and ground state.", "Learned potentials relaxed some other structures of this formula and put them higher, and DFT didn't calculate them, so one may still be lower."]}, "run_times": {"this_property": ["r²SCAN single point with band energies, 9 runs (16 atoms, 120 k-points): from 15 s (bands at 52 k-points) to 2.1 min (bands at 1,799 k-points) on 16 vCPUs, summing to 10 min.", "BoltzTraP2, band interpolation and Boltzmann transport, 5 runs (16 atoms, 8 bands): from 4 s (52 irreducible k-points) to 19 s (1,799 irreducible k-points) on 4 vCPUs (Intel Xeon), summing to 42 s.", "Together these used 2.7 vCPU-hours."]}}